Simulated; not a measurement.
{"formula": "HfTiC", "space_group": "P3m1", "property": "electric field gradients and quadrupole couplings", "method": {"name": "r²SCAN", "program": "dft", "known_error": "In our tests on 74 crystals, 83 quadrupole couplings of various elements lay typically 10% from the measured ones, and within 25% four times in five, though small ones can be far off."}, "notes": ["The gradients are for atoms at rest. Vzz is the tensor's principal value of largest size. A coupling is the size of eQVzz/h, for the isotope's tabulated quadrupole moment Q (Stone, IAEA, INDC(NDS)-0833, 2021).", "Spin–orbit coupling is left out, which can move the gradients at and beside Hf. In our tests it moved some heavy elements' by next to nothing, and Bi's in Bi₂Se₃ by over half."], "caution": "Some of these results are doubtful; see the notes after them.", "structure": {"cell": {"a": 3.181, "c": 5.106}, "sites": [["Hf", "1a", 0, 0, 0], ["Ti", "1b", "1/3", "2/3", 0.4722], ["C", "1c", "2/3", "1/3", 0.2571]], "relaxed_in": "r²SCAN", "starting_structure": "a calculated one from the Alexandria database"}, "values": {"sites": {"Hf": {"Vzz_1e21_V_per_m2": 4.28, "asymmetry": 0.0, "isotope": "177Hf", "quadrupole_coupling_size_MHz": 349, "highest_NQR_line_MHz": 74.7}, "Ti": {"Vzz_1e21_V_per_m2": 0.61, "asymmetry": 0.0, "Vzz_axis": "along c", "isotope": "49Ti", "quadrupole_coupling_size_MHz": 3.63, "highest_NQR_line_MHz": 0.777}, "C": {"Vzz_1e21_V_per_m2": 0.27, "asymmetry": 0.0}}}, "ground_state": {"method": "r²SCAN", "program": "dft", "energy_above_hull_meV_per_atom": 89, "magnetic_order": "none"}, "notes_on_the_results": {"notes": ["At Hf and C, a coarser mesh of k-points may change the gradient by up to a quarter, or by 0.04 × 10²¹ V/m² where it is small."]}, "run_times": {"this_property": ["r²SCAN single point with electric field gradients (3 atoms, 26,400 k-points): 23 s on 16 vCPUs (AMD EPYC).", "r²SCAN single point with electric field gradients (3 atoms, 10,800 k-points): 44 s on 4 vCPUs (AMD EPYC).", "Together these used 9.1 vCPU-minutes."]}}